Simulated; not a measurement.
{"formula": "Fe4O3F5", "space_group": "Imm2", "property": "band gap", "method": {"name": "HSE06, without phonons or spin–orbit coupling", "program": "dft", "known_error": "In our tests on 44 magnetic insulators of 3d metals, HSE06 missed the measured gap, mostly an edge of absorption, by 0.7 eV on average, and was usually too wide."}, "notes": ["Coordinates of k are in the reciprocal axes of the conventional cell.", "The remaining notes are on the crystal's structure and ground state.", "r²SCAN+U can choose the wrong magnetic order, or give one to a crystal that really has none."], "structure": {"cell": {"a": 6.091, "b": 6.915, "c": 6.406}, "sites": [["Fe", "2a", 0, 0, 0], ["Fe", "2b", 0, 0.5, 0.461], ["Fe", "4c", 0.2386, 0, 0.5015], ["O", "2a", 0, 0, 0.2949], ["O", "2a", 0, 0, 0.7004], ["O", "2b", 0, 0.5, 0.1673], ["F", "2b", 0, 0.5, 0.7745], ["F", "8e", 0.2393, 0.2037, 0.9893]], "relaxed_in": "r²SCAN+U (U = 2.5 eV on Fe)", "starting_structure": "a calculated one from the Materials Project"}, "values": {"band_gap_eV": 1.56, "gap_type": "direct", "valence_top_at": "zone-boundary point k = (0.5, 0, 0.5)", "conduction_bottom_at": "zone-boundary point k = (0.5, 0, 0.5)", "least_direct_gap_eV": 1.56, "sizes_of_the_largest_moments_within_atomic_spheres_μB": {"Fe": 3.97, "O": 0.2}}, "ground_state": {"method": "r²SCAN+U", "program": "dft", "energy_above_hull_meV_per_atom": 37, "band_gap_eV": 1.05, "magnetic_order": "ferrimagnetic"}, "notes_on_the_results": {"notes": ["Both edges belong to the majority spin.", "The conduction bands are as low at the zone-boundary point k = (0.5, 0.5, 0.5), to within 0.01 eV."]}, "run_times": {"this_property": ["HSE06 single point with band energies (12 atoms, 4×4×4 k-mesh, bands at 1 k-point, spin-polarised): 19 s on 16 vCPUs (Intel Xeon)."]}}